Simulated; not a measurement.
{"formula": "La(SeO3)F", "space_group": "P-1", "property": "electric field gradients and quadrupole couplings", "method": {"name": "r²SCAN", "program": "dft", "known_error": "In our tests on 74 crystals, 83 quadrupole couplings of various elements lay typically 10% from the measured ones, and within 25% four times in five, though small ones can be far off."}, "notes": ["The gradients are for atoms at rest. Vzz is the tensor's principal value of largest size. A coupling is the size of eQVzz/h, for the isotope's tabulated quadrupole moment Q (Stone, IAEA, INDC(NDS)-0833, 2021). A site's number counts its element's sites in the structure's order.", "The remaining notes are on the crystal's structure and ground state.", "The gap in r²SCAN is typically 20 to 30% too narrow, by our tests."], "caution": "The crystal's structure or ground state is in some doubt; see the notes after the results.", "values": {"sites": {"La": {"Vzz_1e21_V_per_m2": -2.65, "asymmetry": 0.6, "Vzz_axis": "at 41° to its shortest bond (to F)", "isotope": "139La", "quadrupole_coupling_size_MHz": 13.2, "highest_NQR_line_MHz": 2.73}, "Se": {"Vzz_1e21_V_per_m2": -35.7, "asymmetry": 0.16}, "O1": {"Vzz_1e21_V_per_m2": 13.0, "asymmetry": 0.09, "isotope": "17O", "quadrupole_coupling_size_MHz": 8.07, "highest_NQR_line_MHz": 2.42}, "O2": {"Vzz_1e21_V_per_m2": 13.3, "asymmetry": 0.18, "isotope": "17O", "quadrupole_coupling_size_MHz": 8.2, "highest_NQR_line_MHz": 2.44}, "O3": {"Vzz_1e21_V_per_m2": 13.2, "asymmetry": 0.11, "isotope": "17O", "quadrupole_coupling_size_MHz": 8.18, "highest_NQR_line_MHz": 2.45}, "F": {"Vzz_1e21_V_per_m2": 2.14, "asymmetry": 0.19}}}, "structure": {"cell": {"a": 4.672, "b": 6.799, "c": 7.368, "alpha": 92.66, "beta": 94.56, "gamma": 97.56}, "sites": [["La", "2i", 0.0498, 0.1484, 0.2588], ["Se", "2i", 0.1853, 0.3485, 0.777], ["O", "2i", 0.0375, 0.1845, 0.9262], ["O", "2i", 0.071, 0.5047, 0.2613], ["O", "2i", 0.1242, 0.1807, 0.5913], ["F", "2i", 0.4491, 0.8288, 0.7566]], "relaxed_in": "r²SCAN", "starting_structure": "a guess, made by putting other elements into another crystal's structure, and relaxing or resizing it with learned potentials"}, "ground_state": {"method": "r²SCAN", "program": "dft", "energy_above_hull_meV_per_atom": 57, "magnetic_order": "none"}, "notes_on_the_results": {"notes": ["The remaining notes are on the crystal's structure and ground state.", "Another structure of this formula, one from the Materials Project in space group P2_1/c, lies 53 meV per atom below the crystal."]}, "run_times": {"this_property": ["r²SCAN single point with electric field gradients (12 atoms, 180 k-points): 10 s on 16 vCPUs (AMD EPYC)."]}}